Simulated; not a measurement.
{"formula": "ZrTi2Rh", "space_group": "Immm", "property": "magnetic ground state among collinear orders", "method": {"name": "r²SCAN", "program": "dft", "known_error": "On metals with no moment on V to Ni or in an f shell in our tests, it told rightly whether a magnet has a net moment or is an antiferromagnet in 4 of 7, gave moments to 7 of 18 that have no magnetic order, and made weak magnets' moments several times too large. Its competing phases and elements may have used any of our builds. Put on one zero, their energies agreed within 0.13 meV per atom in nine of ten, but about one magnetic run in fifty ended in another state."}, "notes": ["The moments are spins alone, and a site's is that within a sphere whose radius is about 0.4 of its atom's shortest bond.", "r²SCAN can give a metal moments that are too large, or that the real one lacks, and can choose the wrong order."], "caution": "Some of these results are doubtful; see the notes after them.", "structure": {"cell": {"a": 3.265, "b": 4.453, "c": 9.527}, "sites": [["Zr", "2a", 0, 0, 0], ["Ti", "4j", 0.5, 0, 0.2664], ["Rh", "2c", 0.5, 0.5, 0]], "relaxed_in": "r²SCAN", "starting_structure": "a calculated one from the Alexandria database"}, "values": {"magnetic_order": "antiferromagnetic", "kind_of_order_is_decided_in_this_method": false, "net_moment_μB_per_formula_unit": 0.0, "site_moments_μB": {"Ti": [0.44, -0.44]}, "list_of_orders": [{"order": "the ground state's order (spins opposed in none of the Ti–Ti pairs at 2.78 Å and 1/3 at 4.45 Å)", "energy_meV_per_magnetic_atom": -3.7}, {"order": "parallel spins", "energy_meV_per_magnetic_atom": 0}, {"order": "spins opposed in half of the Ti–Ti pairs at 2.78 Å and none at 4.45 Å", "energy_meV_per_magnetic_atom": 4.0}, {"order": "spins opposed in half of the Ti–Ti pairs at 2.78 Å and 1/3 at 4.45 Å", "energy_meV_per_magnetic_atom": 10.7}]}, "ground_state": {"method": "r²SCAN", "program": "dft", "energy_above_hull_meV_per_atom": 83}, "notes_on_the_results": {"notes": ["By their coarse meshes of k-points, the list's energies can be several meV off.", "The magnetic order is undecided, since the lowest states are too close to rank with confidence. One of them has a net moment of 1.1 μB per formula unit, and the values are for another. Spins are parallel out to 3.26 Å, and opposed in 1/3 of the Ti–Ti pairs at 4.45 Å and in all at 5.08 Å. The spins form alternating (001) layers, 4.8 Å apart.", "This is the lowest state found from 11 collinear starts. The list's distances and energies, per Ti, are from rougher runs with fewer k-points, on the structure relaxed from parallel spins. With the full k-points, and relaxed only where that promised a gain, this state lies 3.5 meV per Ti below parallel spins. Relaxing this order promised next to no gain, so its structure is the one to which the parallel start relaxed. The list leaves out further states, from +10.9 up."]}}